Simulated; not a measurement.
{"formula": "TlCrF4", "space_group": "C2/c", "property": "lattice thermal conductivity", "of": {"temperature_K": 300}, "method": {"name": "the phonons' Boltzmann equation with three-phonon, four-phonon and isotope scattering but none by spins, and wave-like tunnelling between branches, on forces from r²SCAN+U", "program": "The DFT code, phono3py 4.13 and FourPhonon 1.3, with our own scripts for the force constants", "known_error": "In our tests near 300 K, some in PBEsol, crystals that were too anharmonic for this method or had imaginary modes came out at 0.3 to 4 times the measured value."}, "notes": ["The crystal is taken as perfectly ordered, and any mixing of its elements on one kind of site, as in a solid solution, would usually lower the conductivity, and greatly if their masses differ widely.", "The forces are those of the antiferromagnetic state that was calculated, at 0 K. Heat that the spins carry is left out, and so is their scattering of phonons. That scattering would lower the lattice's part, above all where the spins are disordered. In our test at 300 K, MnF₂, MnO and MnTe, and NiO and Fe₂O₃ with a U, came out at 0.7 to 1.4 times their measured conductivities, but Cr₂O₃ at 3.4 times.", "An element's sites are numbered in the order in which the structure lists them.", "Wavevectors q are in the reciprocal axes of the conventional cell.", "The vibrations are calculated without spin–orbit coupling, which can shift them with such heavy atoms.", "The remaining notes are on the crystal's structure and ground state.", "In our tests on five chlorides and bromides, the gap in r²SCAN with a U was up to 1.5 eV too narrow. We have tested no fluoride, whose gap may be several eV too narrow.", "r²SCAN+U can choose the wrong magnetic order, or give one to a crystal that really has none."], "caution": "Some of these results are doubtful; see the notes after them.", "values": {"conductivity_W_per_m_K": null}, "structure": {"cell": {"a": 13.883, "b": 5.204, "c": 5.223, "beta": 111.88}, "sites": [["Tl", "4e", 0, 0.2373, 0.25], ["Cr", "4c", 0.25, 0.25, 0], ["F", "8f", 0.1082, 0.3349, 0.8392], ["F", "8f", 0.2199, 0.0582, 0.2773]], "relaxed_in": "r²SCAN+U (U = 1 eV on Cr)", "starting_structure": "a calculated one, made by putting other elements into a structure from the Materials Project or the Crystallography Open Database and relaxing it with the learned potential PET-OMat"}, "ground_state": {"method": "r²SCAN+U", "program": "dft", "energy_above_hull_meV_per_atom": 0, "magnetic_order": "antiferromagnetic"}, "notes_on_the_results": {"notes": ["The conductivity isn't settled, since at 300 K the calculated widths of its phonons are on average 9.2% of their frequencies, and we trust this perturbation theory only up to 8%. Without four-phonon scattering, whose calculated rates are unsure once they are so high, the mean width would be 5.3%. The fitted force constants give no imaginary phonon.", "The solution itself came to 1.40 W/(m K), as a mean over directions. That and the figures below may be far off, and count as no values. In our tests, crystals that were too anharmonic mostly came out at 0.4 to 0.9 times their measured conductivities, but CuI at 4 times. The force constants were fitted to the forces in 118 randomly displaced supercells, with Born charges found by perturbation theory with PBEsol+U, on the crystal as relaxed in that, with a U of 2.8 eV on Cr.", "By direction, the solution came to 0.70 W/(m K) along a, 1.80 along b and 1.85 along c, and its principal values are 0.54, 1.80 and 1.85. The lowest lies 1° from the normal to b and c.", "The heat capacity is 2.41 MJ/(m³ K). In displacements as large as classical thermal motion's, the cubic forces are 18% of the harmonic ones. The strongest bonds set that figure, which says little of a loosely held atom. Over all the modes, most of which carry little heat, the phonons' widths are on average 9.2% of their frequencies, and would be 5.3% without four-phonon scattering. Four-phonon collisions make 21% of the scattering of those that carry the heat.", "Half of the heat is carried by phonons below 308 cm⁻¹, and nine tenths below 445, in a spectrum that reaches 640. Half is carried by free paths of over 1.7 nm, in modes that hold 7.7% of the heat capacity. Half is carried by phonons that are faster than 2.4 km/s, and half by those that live longer than 0.58 ps. These medians follow whichever modes still carry the heat, so more scattering can raise them. Those figures are of the mean over directions. In the worst one, half of the heat is carried by modes that hold 2.8% of the heat capacity, and the carriers' velocities have a median component that way of 1.1 km/s, and their lifetimes a median of 0.60 ps. In the best, those are 6.0%, 2.0 km/s and 0.57 ps.", "By frequency, in steps of 100 cm⁻¹ from zero, the shares of the heat are 23, 13, 12, 30, 16 and 5%, with 1% above 600. By branch, counted from the lowest at each wavevector, the first 6 carry 4, 5, 4, 2, 2 and 2%, and the other 30 together 81%.", "These are the 8 modes with the largest shares of the heat on this mesh of 726 wavevectors, each with its number of equivalent wavevectors, its frequency, speed and lifetime, and their joint share: branch 3 at q = (0, 1/11, 0), ×2, 20 cm⁻¹, 3.3 km/s, 9.8 ps, 1.1%; branch 3 at q = (0, 0, 1/11), ×2, 20 cm⁻¹, 2.8 km/s, 5.0 ps, 0.4%; branch 2 at q = (0, 0, 1/11), ×2, 17 cm⁻¹, 2.5 km/s, 5.6 ps, 0.4%; branch 2 at q = (0, 1/11, 1/11), ×4, 14 cm⁻¹, 1.7 km/s, 6.2 ps, 0.4%; branch 2 at q = (1/3, 1/11, 0), ×4, 20 cm⁻¹, 1.6 km/s, 5.3 ps, 0.3%; branch 1 at q = (1/3, 0, −1/11), ×2, 17 cm⁻¹, 2.1 km/s, 3.9 ps, 0.2%; branch 2 at q = (1/3, 0, −1/11), ×2, 19 cm⁻¹, 1.9 km/s, 4.4 ps, 0.2%; branch 1 at q = (0, 0, 1/11), ×2, 9 cm⁻¹, 2.7 km/s, 2.6 ps, 0.2%. The modes nearest Γ also stand for the longer waves that the mesh misses, so their shares, and those of the lowest frequencies, depend on the mesh. The four-phonon rates are sampled at random, so the lifetime and share of a mode that is scattered mostly that way can be far off.", "It would be 29% higher without four-phonon scattering, the same with one isotope of each element, and 3% lower by relaxation times, which treat every collision as resisting the flow. Tunnelling between modes gives 27% of it, or 0.38 W/(m K), which is left out of the shares of the heat above. In grains of 100 nm, whose walls scatter every phonon, it is 1.37 W/(m K), or 98% as much. That includes 0.38 W/(m K) of tunnelling, which was calculated again with the walls' scattering added to the modes' widths. Of the heat in those grains, tunnelling aside, half is carried below 309 cm⁻¹ and nine tenths below 446, and the lowest three branches carry 12%. With tunnelling, the conductivity within such a grain is 0.70 W/(m K) along a, 1.77 along b and 1.82 along c. Tunnelling isn't calculated again for the mean values without four-phonon scattering and with one isotope of each element, but is held at 0.38 W/(m K).", "By the fitted force constants, the lowest optical mode at Γ is 14 cm⁻¹, moving the atoms mostly along c, with 38% of its kinetic energy on Tl, 38% on F (19% on F1 and 18% on F2) and 24% on Cr; and the lowest mode of the waves that double the cell, at the zone-boundary point q = (1, 0, 0), is 9 cm⁻¹, moving the atoms mostly along c, with 100% of its kinetic energy on Tl. Under 40 cm⁻¹ the fit can be off by tens of cm⁻¹, and can hide a weak instability. A mode can be low because its atoms are heavy, so these shares needn't show which atom is held most loosely.", "At 300 K its phonons are strongly damped. Heat then also shifts their frequencies, which is left out, and can change the value by a third or more.", "A separate calculation of its harmonic spectrum, by frozen waves, found no imaginary mode at its own wavevectors.", "The remaining notes are on the crystal's structure and ground state.", "In rougher runs, whose k-points may differ, another magnetic order lies only 2.5 meV per Cr above the one that is given, and has a gap in r²SCAN+U that is about 0.3 eV narrower."]}, "run_times": {"this_property": ["Drawing of randomly displaced supercells: 1 s on 4 vCPUs (AMD EPYC).", "r²SCAN+U single point, 118 runs (spin-polarised): from 6 s (36 atoms, 2×2×2 k-mesh) to 45 s (48 atoms, 2×2×2 k-mesh) on 16 vCPUs, summing to 29 min.", "r²SCAN+U single point, 4 runs (36 atoms, 6 k-points, spin-polarised): 41 to 42 s each on 4 vCPUs (Intel Xeon), summing to 2.8 min.", "PBEsol+U single point (12 atoms, 60 k-points, spin-polarised): 26 s on 4 vCPUs (Intel Xeon).", "PBEsol+U relaxation, 2 runs (12 atoms, spin-polarised): 8 s (60 k-points, 7 steps) and 14 s (200 k-points, 2 steps) on 16 vCPUs.", "PBEsol+U single point with band energies, 2 runs (12 atoms, 200 k-points, spin-polarised): 14 s (bands at 28 k-points) and 20 s (bands at 150 k-points) on 16 vCPUs (Intel Xeon).", "PBEsol+U DFPT permittivity and Born charges with their ground state (12 atoms, 100 k-points, further k-points of its own for the field's response, spin-polarised): 22 s on 16 vCPUs (AMD EPYC).", "phono3py and FourPhonon, phonon Boltzmann transport with three-phonon scattering and randomly sampled four-phonon processes, after a fit of force constants to given forces (12 atoms, 726 three-phonon q-points): 7.8 min on 16 vCPUs (AMD EPYC).", "Together these used 10 vCPU-hours."]}}